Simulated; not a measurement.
{"fragment": "SiHI3", "formula": "SiHI3", "face": "hexagonal MoSi₂(10-11)", "about": "Part of a network of reactions for the thermal atomic layer deposition of MoSi2 on itself. The slab was cut from the crystal at rev-vdW-DF2's lattice (a = 4.612, c = 6.600 Å), and is 6.8 Å thick, with its lowest 45% of atoms held and Si outermost. In rev-vdW-DF2 it had the lowest surface energy, by only 0.7%, of 24 endings of 6 low-index faces that aren't polar, each in its smallest cell, at chemical potentials midway between those of the film's equilibria with its two neighbouring solids. In rev-vdW-DF2's tests of this slab with Cl, CO and an adatom, a finer k-mesh than the energies' moved an energy of adsorption by up to 0.02 eV (1.5%), a wider cell (where the site was the same) by 0.02 eV (1.3%), and more held layers by 0.03 eV (2.0%), where the percentages are of those energies' mean size. The solid MoSi2 of a cycle's reactions is the usual form, against which this one's static energy is +0.028 eV an atom in rev-vdW-DF2. The film is taken to be this form of the crystal, though it may grow in another, or be amorphous.", "method": "Plane-wave PAW DFT. rev-vdW-DF2 made the structures and vibrations, from starts that learned potentials proposed, and r²SCAN+rVV10, optB88-vdW and RPBE are single points on those structures. optB88-vdW is close kin to rev-vdW-DF2, so their agreement shows little, and RPBE has no dispersion, so it binds large fragments too weakly. A star marks what is adsorbed. Each fragment is alone in its cell on a clean face, where a film that grows is crowded and rough. Energies are electronic, with no zero-point energy unless they say so. The slab is Mo18Si42, with its lowest 27 atoms held, in a cell of 1.07 nm² by 25 Å, with a dipole correction. Its k-mesh is 2×2 shifted for structures and 3×3 for energies, which are extrapolated from a Gaussian smearing of 0.2 eV. Each energy had a search for lower electronic states. rev-vdW-DF2's also tested for a magnet, and the other methods have spin only where it found one. Free molecules and solids were relaxed in rev-vdW-DF2 too, in cells and meshes of their own, and each method has one cutoff for them and the slab. Atoms count as bonded within 1.22 times the sum of their covalent radii plus 0.1 Å, and hollows of different stacking aren't told apart. Wavenumbers are with the slab held still, so by the reduced mass the stretch of a bond to one of its atoms is too low, by up to about half where that atom is much the lighter.", "search": "The learned potential PET-MAD relaxed 112 starts, which were made by bringing the free molecule down onto the face, so a form that lies behind a barrier isn't among them. It then tried 64 changes to the lowest. Another learned potential relaxed 144 more starts. DFT relaxed 5 of the proposed structures.", "known_errors": ["Against 9 binding energies of H, O and small molecules on Ru, Rh and Ir, derived from measurements, the mean absolute error was 0.33 eV (29% of the mean size) in rev-vdW-DF2, 0.49 (43%) in r²SCAN+rVV10, 0.33 (29%) in optB88-vdW and 0.29 (25%) in RPBE. In rev-vdW-DF2, all of them were too strong. RPBE's error is mostly that of NH₃ and two alkanes, which it binds too weakly or not at all. In rev-vdW-DF2, 7 differences between them of over 0.2 eV (0.61 on average) were 25% off, and 100% had the right sign. So rev-vdW-DF2 missed our pass mark (0.2 eV and 25%, with differences under 50% off and 85% right in sign). Trends between faces are barely tested. No measured case had a halogen, a precursor or a large ligand, or was on Mo or a compound.", "A random 75 early fragments were searched again, about three times as hard and from another seed. In rev-vdW-DF2 that found a state over 0.1 eV lower (3% of a mean formation energy) in 6 of them, by at most 0.8 eV. The larger ones among them had had about 50 to 65 starts on PET-MAD, where later ones have 112."], "adsorption_energy_eV": {"reaction": "SiHI3(g) → SiHI3*", "rev-vdW-DF2": -0.7, "r²SCAN+rVV10": -0.7, "optB88-vdW": -0.83, "RPBE": 0.32, "range": "1.15 eV, 180% of their mean size (0.13 eV without RPBE)", "signs": "differ, but only by RPBE's"}, "formation_energy_eV": {"reaction": "3 HI(g) + SiH4(g) → SiHI3* + 3 H2(g)", "rev-vdW-DF2": -2.72, "r²SCAN+rVV10": -2.81, "optB88-vdW": -2.89, "RPBE": -1.49, "range": "1.40 eV, 57% of their mean size (0.17 eV without RPBE)", "signs": "agree"}, "desorption": {"about": "Whole, by detailed balance with an ideal gas, assuming that every collision sticks with no barrier, on 15 sites a nm². It may react sooner. The adsorbate's atoms vibrate harmonically on a rigid slab, with imaginary modes and those under 50 cm⁻¹ raised to that, which understates the entropy of what is loosely bound.", "°C": [200, 300, 400], "rev-vdW-DF2_zero_point_change_on_adsorbing_eV": 0.01, "free_energy_of_adsorption_at_10_Pa_eV": {"rev-vdW-DF2": [0.65, 0.92, 1.18], "r²SCAN+rVV10": [0.65, 0.91, 1.18], "optB88-vdW": [0.52, 0.79, 1.05]}, "log10_rate_constant_per_s": {"rev-vdW-DF2": [10.5, 11.6, 12.4], "r²SCAN+rVV10": [10.5, 11.6, 12.3], "optB88-vdW": [9.2, 10.5, 11.4], "range": [1.3, 1.1, 1.0]}, "unbound_at_this_structure_or_too_weakly_bound_for_a_rate_in": ["RPBE"]}, "in_rev-vdW-DF2": {"bonded": "no bond to the slab", "bonds_to_the_slab_Å": "none, and the nearest contact is 3.50 Å", "own_bonds_Å": {"I1–Si2": 2.46, "Si2–H3": 1.48, "Si2–I4": 2.47, "Si2–I5": 2.44}, "bader_charge_e": 0.02, "bader_charges_e": {"I1": -0.45, "Si2": 1.98, "H3": -0.6, "I4": -0.44, "I5": -0.47}, "work_function_eV": {"clean": 5.07, "with_it": 4.71}, "largest_move_of_a_slab_atom_Å": 0.01, "wavenumbers_cm-1": "11 13 15 24 28 30 69 69 110 266 361 377 675 686 2178", "poses_and_their_eV_above_it_on_the_structures_mesh": [["no bond to the slab", 0.0], ["no bond to the slab", 0.05]], "structure_Å": "I1 0.00 0.00 2.83; Si2 0.59 2.18 3.79; H3 0.85 2.00 5.24; I4 2.68 3.02 2.76; I5 -1.21 3.81 3.50"}, "run_times": ["a search for a fragment's poses with the learned potential PET-MAD (65 atoms): 333 s on 16 vCPUs (AMD EPYC).", "relaxations with a learned potential, and not DFT (65 atoms): 20 s on one shared H100.", "rev-vdW-DF2 relaxation of a slab, 6 runs (60 to 65 atoms): 35 to 205 s each on 16 vCPUs (AMD EPYC, Intel Xeon).", "rev-vdW-DF2 single point on a slab, with a search for lower electronic states, 3 runs (60 to 65 atoms): 21 to 638 s each on 16 vCPUs (AMD EPYC, Intel Xeon).", "r²SCAN+rVV10 single point on a slab, with a search for lower electronic states, 2 runs (60 to 65 atoms): 94 to 282 s each on 16 vCPUs (Intel Xeon).", "optB88-vdW single point on a slab, with a search for lower electronic states, 2 runs (60 to 65 atoms): 36 to 38 s each on 16 vCPUs (AMD EPYC, Intel Xeon).", "RPBE single point on a slab, with a search for lower electronic states, 2 runs (60 to 65 atoms): 33 to 39 s each on 16 vCPUs (Intel Xeon).", "rev-vdW-DF2 force constants of an adsorbate by finite differences in the DFT code (65 atoms): 343 s on 16 vCPUs (AMD EPYC)."]}